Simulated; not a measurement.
{"material": "amorphous Zr₇₂Si₂₈ oxide", "nominal_atomic_percent": {"O": 66.67, "Si": 9.33, "Zr": 24.0}, "how_its_cells_were_made": "The learned potential PET-MAD-S 1.6 cooled 6 melts of about 100 atoms (starting temperature 3600 to 4200 K) at 80 to 93 K/ps, with its pressure corrected to DFT's, to 45% of their starting temperature, and then to 300 K in a few ps. VASP, in r²SCAN+rVV10 without spin, then relaxed each glass's atoms and volume at 0 K. Springs kept the hot anions from pairing. So fast a quench leaves more disorder than a real glass has, and the composition may really crystallise or unmix.", "cells": 6, "density": {"method": "The volume that VASP's r²SCAN+rVV10 gave after the learned potential's quench.", "known_error": "It was 4% from the measured density (root mean square) in 45 oxide glasses and dense films.", "g_per_cm3": 4.58}, "thermal_conductivity": {"method": "Calculated by the harmonic theory of Allen and Feldman, in r²SCAN+rVV10 without spin, by our plane-wave PAW DFT code. That relaxed each cell's atoms again at its volume, to 0.003 eV/Å, and found its force constants by perturbation theory, at 500 eV and Γ. They were interpolated to 4×4×4 wavevectors, with the long-ranged forces of the Born charges. A mode's diffusivity sums its couplings to the others by the heat flux, and we gave that sum's delta function a Gaussian's standard deviation of 1.2 meV, which is four spacings of the lower half of the modes. The modes have Bose–Einstein statistics, and the structure is frozen at every temperature. Anharmonicity, the long free paths of sound waves, any electrons' heat and a film's interfaces are left out.", "known_error": "It usually reads low, and it failed its check on films. For about 55 bulk oxide glasses at room temperature, it gave a median 0.8 of the measured value, and 0.65 to 1.1 for eight in ten. About a quarter of those were measured as diffusivities, which we multiplied by our own heat capacities. For 19 oxide and nitride films the median was 0.8 too, but that range was 0.5 to 1.6, and it predicted the changes between one laboratory's films no better than assuming none. In–Zn and In–Ga–Zn oxides read 0.45 to 0.75, and no oxide of Hf or Zr could be checked. Other temperatures are nearly unchecked, and the cold values can be much lower still, as Si₃N₄'s was at 100 K.", "numerical_tests": "In tests on three to fourteen oxide cells each, other k-points, a higher cutoff or HSE06 moved the value at 300 K by under 2%. Twice the atoms moved Al₂O₃'s by 2%, and SiO₂'s by −1 ± 8%. VASP's force constants, with our own sum, agreed within 3% in two cells.", "at_300_k_w_per_m_k": 0.885, "its_standard_error_over_the_cells": 0.02, "by_cell_at_300_k_w_per_m_k": {"1": 0.919, "2": 0.803, "3": 0.873, "4": 0.919, "5": 0.88, "6": 0.916}, "thermal_diffusivity_at_300_k_mm2_per_s": 0.384, "by_temperature_w_per_m_k": {"100 K": 0.434, "150 K": 0.609, "200 K": 0.734, "250 K": 0.822, "300 K": 0.885, "400 K": 0.965, "500 K": 1.01, "600 K": 1.04}}, "minimum_thermal_conductivity": {"method": "Cahill and Pohl's formula, for comparison, with the speeds of sound from Voigt's averages of VASP's r²SCAN+rVV10 elastic constants. For those a learned potential proposed how the ions follow a strain.", "known_error": "For about 75 oxides and nitrides, the value at 300 K was a median 1.0 times the measured one, and 0.7 to 1.6 for eight in ten. Such cells' Young's moduli average about a fifth under the measured ones, so the speeds are probably a tenth low.", "longitudinal_and_transverse_speeds_km_per_s": [5.95, 3.22], "at_300_k_w_per_m_k": 1.1, "at_high_temperature_w_per_m_k": 1.3}, "thermodynamics": {"method": "Our harmonic sums over the same r²SCAN+rVV10 modes of our DFT code, at constant volume.", "known_error": "They weren't checked against measurements. They leave out anharmonicity, expansion, the glass transition and the configurational entropy.", "heat_capacity_j_per_g_k": {"100 K": 0.189, "150 K": 0.299, "200 K": 0.386, "250 K": 0.453, "300 K": 0.503, "400 K": 0.571, "500 K": 0.612, "600 K": 0.637}, "vibrational_entropy_at_300_k_j_per_k_and_mole_of_atoms": 17.3, "zero_point_energy_mev_per_atom": 78.4}, "vibrations": {"method": "Our sums over the same harmonic r²SCAN+rVV10 modes and Allen–Feldman diffusivities of our DFT code, with the cells pooled. A participation ratio is 1 where all atoms share a mode's energy equally.", "known_error": "They weren't checked against measurements. In four cells of various glasses, VASP's wavenumbers agreed within about 5 cm⁻¹ (root mean square). So small a cell describes the lowest band poorly, and overstates a localised mode's participation ratio.", "columns": ["per cent of the modes", "their mean diffusivity in mm²/s", "per cent of the conductivity at 300 K", "their mean participation ratio at Γ", "per cent of the infrared intensity at Γ, by the Born charges of every cell"], "by_wavenumber_per_cm": {"0 to 100": [5.8, 0.775, 16.4, 0.29, 0.7], "100 to 200": [16.4, 0.5, 28.7, 0.36, 4.1], "200 to 300": [16.8, 0.375, 20.6, 0.42, 11.4], "300 to 400": [15.1, 0.295, 13.0, 0.41, 19.0], "400 to 500": [13.2, 0.284, 9.5, 0.36, 20.5], "500 to 600": [11.0, 0.263, 6.2, 0.33, 11.8], "600 to 700": [6.1, 0.3, 3.2, 0.26, 5.9], "700 to 800": [4.1, 0.171, 1.0, 0.15, 4.2], "800 to 900": [4.5, 0.135, 0.7, 0.1, 7.6], "900 to 1000": [3.8, 0.147, 0.5, 0.09, 6.7], "1000 to 1100": [2.4, 0.19, 0.3, 0.08, 6.1], "1100 to 1200": [0.7, 0.065, 0.0, 0.03, 1.9], "1200 to 1300": [0.1, 0.019, 0.0, 0.02, 0.1]}}, "dielectric_response": {"method": "Perturbation theory in r²SCAN+rVV10 by our DFT code, on a shifted 2×2×2 mesh, with the ions' part from the harmonic modes at Γ. One soft mode can dominate that part in a cell, so these are medians over every cell.", "known_error": "These weren't themselves checked against measurements. In 356 oxide cells both constants were a median 2% above those of a method in VASP, whose static constant erred by about 25% against measured oxides. That one was 1.6 to 1.8 times too high for five of nine films with much La or Zr, and only 0.4 to 0.6 of the four highest measured constants, those of Nb₂O₅, SrTa₂O₆, LaLuO₃ and a bismuth borate.", "electronic_dielectric_constant": 3.97, "static_dielectric_constant": 17.2, "mean_born_charges_e": {"O": -2.31, "Si": 3.56, "Zr": 5.01}}, "run_times": ["r²SCAN+rVV10 relaxation, perturbation theory with a field and Allen–Feldman sums in our DFT code, 6 runs (99 to 102 atoms): 485 to 590 s each on 16 vCPUs (AMD EPYC)."]}